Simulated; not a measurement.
{"formula": "BaNpO4(OH)·H2O", "space_group": "P-1", "property": "refractive index and optical absorption", "method": {"name": "r²SCAN by independent particles, moved to HSE06's gap, without excitons, local fields, phonons or spin–orbit coupling", "program": "dft", "known_error": "In our tests on 54 crystals with direct gaps over 1.2 eV, it missed the refractive index measured below the gap by 3% on average, while Abbe numbers were about a quarter too high, and absorption near the edge was often only half the measured."}, "notes": ["The onsets share the error of HSE06's gap. In our three tests on gaps that end in an empty f level, HSE06 without spin–orbit coupling lay 0 to 1.1 eV above the measured optical gap.", "Coordinates of k are in the reciprocal axes of the conventional cell.", "The remaining notes are on the crystal's structure and ground state.", "Where empty 5f levels set the gap, that in r²SCAN can be far narrower than a hybrid functional's, and we haven't tested it against measurement.", "With spin–orbit coupling a gap in r²SCAN is usually too narrow, so it needn't be nearer the real one than the gap without."], "caution": "Some of these results are doubtful; see the notes after them.", "structure": {"cell": {"a": 6.79, "b": 7.009, "c": 7.406, "alpha": 89.58, "beta": 65.52, "gamma": 66.42}, "sites": [["Ba", "2i", 0.2089, 0.4601, 0.167], ["Np", "1a", 0, 0, 0], ["Np", "1h", 0.5, 0.5, 0.5], ["O", "2i", 0.0754, 0.2341, 0.9799], ["O", "2i", 0.2108, 0.4918, 0.54], ["O", "2i", 0.2475, 0.8418, 0.0712], ["O", "2i", 0.2938, 0.8658, 0.6585], ["O", "2i", 0.3207, 0.0808, 0.3245], ["O", "2i", 0.4648, 0.4384, 0.7554], ["H", "2i", 0.2667, 0.9543, 0.5612], ["H", "2i", 0.3443, 0.964, 0.2354], ["H", "2i", 0.4774, 0.061, 0.3121]], "relaxed_in": "r²SCAN", "starting_structure": "a calculated one from the Materials Project"}, "values": {"refractive_index_at_long_wavelengths": 1.84, "electronic_permittivity": 3.4, "refractive_index_at_589_nm": 1.88, "refractive_index_at_589_nm_by_polarisation": {"at 57° from b": 1.75, "at 37° from b": 1.91, "at 19° from a": 1.98}, "birefringence_at_long_wavelengths": 0.219, "birefringence_at_589_nm": 0.233, "abbe_number": 29, "onset_of_direct_absorption_at_1_per_μm_eV": 4.41, "onset_above_band_gap_eV": 0.83, "onset_of_direct_absorption_at_10_per_μm_eV": 4.63, "direct_absorption_at_589_nm_per_μm": 0, "efficiency_of_an_ideal_solar_cell_0.5_μm_thick_by_direct_absorption_percent": 0.2}, "ground_state": {"method": "r²SCAN", "program": "dft", "energy_above_hull_meV_per_atom": 30, "magnetic_order": "none"}, "notes_on_the_results": {"notes": ["Every transition is moved up by 1.89 eV, which makes the least direct gap 3.58 eV, as in HSE06. That is also its band gap.", "The transition across r²SCAN's least direct gap, at the zone-boundary point k = (0, 0.5, −0.5), is forbidden or nearly so: its Kane energy 2|p|²/m is under 0.01 eV. No transition at that point up to 3.0 eV higher has a mean Kane energy of 1 eV.", "Direct absorption that is under 1 per μm, but can still matter in a thick piece, begins at the least direct gap of 3.58 eV.", "Some polarisation reaches 1 per μm at 3.71 eV, but from 3.73 to 4.30 eV none does, and only at 4.46 eV do they all. The first polarisation lies at 55° from c and the last at 34° from c, 86° apart. In between, the strongest absorption falls back to 0.34 per μm, at 3.92 eV.", "Up to 11 eV, the mean ε₂, smoothed, has 5 peaks, of which the lowest in energy and the most prominent are 3.2 at 5.0 eV, 4.1 at 7.9 eV, 3.4 at 9.2 eV and 4.0 at 10.4 eV.", "The shift exceeds the gap that it corrects, so the strength of the absorption near the edge is uncertain. With an empty 5f shell, the real absorption can begin far under HSE06's gap. UO₃'s begins about 1 eV under it (Wei et al., Chem. Sci. 16, 6744, 2025), and uranyl salts absorb from 2.5 eV (Skrodzki et al., Sci. Rep. 8, 11629, 2018), though our HSE06 gives UO₂F₂ a gap of 5.0 eV. If p, d or f levels of Np form a band edge, spin–orbit coupling mixes them, which can brighten a weak or forbidden transition, though not one that parity forbids, and can shrink the spread between polarisations. r²SCAN misplaces the f levels of Np, so the transitions from or to them are unreliable.", "Spin–orbit coupling, which is left out, narrows the least direct gap by 0.41 eV, and may move the onsets by as much. A solar cell's efficiency could be far from this one.", "A weaker band lies below the main absorption, and the onset at 1 per μm may be either's."]}, "run_times": {"this_property": ["HSE06 single point with band energies (22 atoms, 36 k-points, bands at 7 k-points): 3.5 min on 16 vCPUs (AMD EPYC).", "r²SCAN single point with independent-particle optics, 2 runs (22 atoms, 4×4×4 k-mesh): 14 s (1 k-point for the optics, 65 empty bands) and 3.5 min (98 empty bands) on 16 vCPUs (AMD EPYC).", "Together these used 1.9 vCPU-hours."]}}